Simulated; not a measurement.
{"formula": "K3OBr", "space_group": "Pm-3m", "property": "orbital make-up of the electronic states", "method": {"name": "r²SCAN+rVV10, with Löwdin's projections of the states", "program": "our DFT code", "known_error": "In our tests on 61 crystals, our DFT code and VASP agreed within 0.05 eV on a centre and 1 point on a share nine times in ten, but another choice of orbitals often changes a share by 10 to 60% of itself, and typically moves a centre by 0.1 eV, or by 0.3 for an early metal's d and 0.7 for a metal's p."}, "notes": ["Our DFT code projects the states on free atoms' orbitals, made orthogonal by Löwdin's method, and our own script averages over energy, so counts and shares are approximate.", "A shell's centre is the mean energy of the middle 80% of its filled states, over all its element's atoms, and its marks are the means around their 10% and 90% points. Its count includes its share of the bonds, so a formally empty shell has one too.", "What a shell has below the lowest energy that is counted, as in the 2s bands of N, O and F, is left out, so its count can be short.", "Energies are from the valence-band top, and states are counted down to −12 eV, or −17 for K 3p. A shell may have gaps between its marks, so its centre is a mean and needn't be a level. Weight in a distant band can pull a mark far out, and the centre too.", "The shares of the highest filled and the lowest empty state are means over any states that are degenerate with them. Those within 0.3 eV can differ, since a flatter band nearby can outweigh that state.", "These states are calculated without spin–orbit coupling, which would split Br 4p.", "The remaining notes are on the crystal's structure and ground state.", "The gap in r²SCAN+rVV10 is typically 20 to 30% too narrow, by our tests."], "caution": "Some of these results are doubtful; see the notes after them.", "structure": {"cell": {"a": 5.149}, "sites": [["K", "3c", 0, 0.5, 0.5], ["O", "1b", 0.5, 0.5, 0.5], ["Br", "1a", 0, 0, 0]], "relaxed_in": "r²SCAN+rVV10", "starting_structure": "a calculated one from the Materials Project"}, "values": {"filled_shells": {"K 3p": {"electrons_per_atom": 6.0, "centre_eV": -14.03, "lower_mark_eV": -14.3, "upper_mark_eV": -13.4}, "O 2p": {"electrons_per_atom": 5.4, "centre_eV": -0.52, "lower_mark_eV": -0.9, "upper_mark_eV": -0.1}, "Br 4p": {"electrons_per_atom": 5.7, "centre_eV": -4.15, "lower_mark_eV": -4.3, "upper_mark_eV": -4.0}}, "shares_within_0.3_eV_of_the_valence_band_top_percent": {"O 2p": 93, "the rest": 7}, "shares_within_0.3_eV_of_the_conduction_band_bottom_percent": {"O 2p": 2, "Br 4p": 1, "the rest": 97}, "shares_of_the_highest_filled_state_percent": {"O 2p": 95, "the rest": 5}, "shares_of_the_lowest_empty_state_percent": {"the rest": 100}}, "ground_state": {"method": "r²SCAN+rVV10", "program": "our DFT code", "energy_above_hull_meV_per_atom": 3, "magnetic_order": "none"}, "notes_on_the_results": {"notes": ["The highest energy at which K 3p holds most of the states is −12.87 eV, and the next band begins 8.40 eV above that.", "The rest of the states lies in shells that aren't named, such as most elements' outer s, or in no orbital, as between the atoms. At the conduction-band bottom it is so large that the named shells are a poor description. Most metals' empty p shells aren't projected on, so their neighbours' counts and shares take in part of that weight."]}, "run_times": {"this_property": ["Our DFT code, r²SCAN+rVV10 single point with density of states (5 atoms, 5×5×5 k-mesh, 11×11×11 k-mesh for the density of states): 8 s on 4 vCPUs (AMD EPYC)."]}}